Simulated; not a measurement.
{"formula": "CrRh4CuIn2", "space_group": "P4/mmm", "property": "magnetic ground state among collinear orders", "method": {"name": "r²SCAN", "program": "dft", "known_error": "On metals of V to Ni other than oxides and halides in our tests, it told rightly whether a magnet has a net moment or is an antiferromagnet in 82 of 96, made strong magnets' net moments 14% too large on average, and gave moments to 13 of 22 that have no magnetic order. Its competing phases and elements may have used any of our builds. Put on one zero, their energies agreed within 0.13 meV per atom in nine of ten, but about one magnetic run in fifty ended in another state."}, "notes": ["The moments are spins alone, and a site's is that within a sphere whose radius is about 0.4 of its atom's shortest bond.", "r²SCAN puts the magnetic metals Cr, Fe and Co too low in energy beside many of their compounds, so one that has been made can seem unstable, most of all where that element is among its competing phases.", "Plain r²SCAN's moments in the antiferromagnetic metals that we tested were about right where the measured ones are large, but 1 to 2 μB too high where those are about 2 μB or less. Plain r²SCAN also gives moments, small or large, to many metals that have no magnetic order."], "caution": "Some of these results are doubtful; see the notes after them.", "structure": {"cell": {"a": 4.359, "c": 6.253}, "sites": [["Cr", "1a", 0, 0, 0], ["Rh", "4i", 0, 0.5, 0.2489], ["Cu", "1d", 0.5, 0.5, 0.5], ["In", "1b", 0, 0, 0.5], ["In", "1c", 0.5, 0.5, 0]], "relaxed_in": "r²SCAN", "starting_structure": "a calculated one from the Open Quantum Materials Database"}, "values": {"magnetic_order": "antiferromagnetic", "kind_of_order_is_decided_in_this_method": true, "net_moment_μB_per_formula_unit": 0.0, "site_moments_μB": {"Cr": [2.92, -2.92], "Rh": [0.05, -0.05, 0.0]}, "list_of_orders": [{"order": "the ground state's order (spins opposed in half of the Cr–Cr pairs at 4.36 Å and none at 6.25 Å)", "energy_meV_per_magnetic_atom": -43}, {"order": "spins opposed in half of the Cr–Cr pairs at 4.36 Å and all at 6.25 Å", "energy_meV_per_magnetic_atom": -36}, {"order": "spins opposed in all of the Cr–Cr pairs at 4.36 Å and all at 6.25 Å", "energy_meV_per_magnetic_atom": -26}, {"order": "spins opposed in none of the Cr–Cr pairs at 4.36 Å and all at 6.25 Å", "energy_meV_per_magnetic_atom": -26}, {"order": "parallel spins", "energy_meV_per_magnetic_atom": 0}]}, "ground_state": {"method": "r²SCAN", "program": "dft", "energy_above_hull_meV_per_atom": 28}, "notes_on_the_results": {"notes": ["By their coarse meshes of k-points, the list's energies can be several meV off.", "Spins are opposed in half of the Cr–Cr pairs at 4.36 Å and in all at 6.17 Å. The spins form alternating (100) layers, 4.4 Å apart.", "This is the lowest state found from seven collinear starts. The list's distances and energies, per Cr, are from rougher runs with fewer k-points, on the structure relaxed from parallel spins. With the full k-points, and relaxed only where that promised a gain, this state lies 43 meV per Cr below parallel spins. Relaxing this order promised next to no gain, so its structure is the one to which the parallel start relaxed. The list leaves out further states, from −24 up."]}}